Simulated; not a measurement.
{"film": "amorphous In–Ga oxide (In:Ga = 3:1)", "defect": "one added H", "series": "Added H atoms in amorphous In–Ga oxide (In:Ga = 3:1), from site to site", "method": "Plane-wave PAW DFT in our DFT code, at the one k-point (¼, ¼, ¼) and at the film's own fixed lattice. r²SCAN found the structures, with the middle of a smooth cutoff at 330 eV in the searches and then at 540 eV. HSE06, DD-PBE0 and HISS are single points at those structures, at 510 eV. DD-PBE0 has 1/ε∞ = 0.255 of exact exchange, by the film's calculated ε∞, and HISS is a double range-separated hybrid. An even number of electrons was relaxed without spin, and then tested for a lower magnetic state in r²SCAN, but in the hybrids only at saddles with a narrow gap. \"HSE06, relaxed\" is no single point, but has each structure converged again in HSE06. At each charge DFT relaxed starting structures about the site, and for a full shell that stayed there a learned potential proposed more. The lowest form at the site was taken, which needn't be the lowest in the cell. Where hops were searched, it then settled, step by step, into any lower minimum that it reaches with its electrons kept, either over less than 0.2 eV or, if that minimum is no hop away, by a way no higher than its lowest hop. Values are for the settled form unless they say otherwise. H was searched throughout one sphere, of radius 3.5 Å about an O, so its forms lie at different places. At +1 it's a hydroxyl. At −1 it was searched as H⁻ on metal, and separately as a hydroxyl beside two electrons that metals trap within 4.2 Å of the H, and a level takes the lower of those in each method unless it says otherwise. That second search mostly began by drawing two metals together as the O between them made way. It had no learned potential, hops or settling, so how fast its form arises is unknown, and charge 0 wasn't started from it. A hop moves an O or H by over 1.5 Å to another site, or changes what an H is bonded to. It keeps any trapped electrons at every minimum and saddle on its way, and in r²SCAN has a barrier back of at least 0.15 eV. Its barrier is r²SCAN's highest saddle over the start, with no zero-point energy or correction for images. Where it has several, those within 0.1 eV of that one were tested too, and some lower ones, as where its prefactor is large. Its rate adds the waiting time over any of them that lengthens the wait by a quarter or more in some method. An untested one may still be the slowest. A rate is along that one way, and counts no time in any minimum but the start. A hop's end may fall further. A single hop may be undone, so these aren't the activation energies of diffusion. Climbing-image nudged elastic bands (NEBs) ran towards the likeliest neighbouring minima. A saddle was sought at each hump, and any that converged was relaxed down both sides, until saddles, or NEBs with no hump, joined the two ends, or a few rounds had run. The lowest hops found are given, with each sort of end in turn. Rates are from harmonic transition-state theory with quantum modes and no thermal expansion, times Skodje and Truhlar's tunnelling factor for a parabolic barrier. A prefactor is one saddle's rate divided by exp(−barrier/kT), so it includes the zero-point energy, which the barrier leaves out. Every method's rate has r²SCAN's prefactor, in which any other mode within 15 cm⁻¹ of zero counts as 15. The modes are the whole cell's, at the lower cutoff. Structures and charges are r²SCAN's. In, Ga and Zn count as bonded to O within 2.65, 2.35 and 2.5 Å, and to H within 2.45, 2.2 and 2.25. A bond to O is broken or made if it passes that by 0.15 Å on both sides. Coordinates are in Å from the O, the vacant site, the H or the middle of two H.", "film's_making": "The film is modelled by 8 cubic, periodic and stoichiometric cells of 180 atoms, with no surface and no hydrogen of their own. A learned potential cooled each from a melt, at 10 K/ps from 1,900 to 700 K, at no pressure. r²SCAN relaxed the cells to zero pressure, though a cube keeps a shear stress of about 1 GPa, and aged them: it put a vacancy (neutral, and +2) or a proton at each O, or a hydride beside each metal atom, relaxed, undid that and relaxed again, and kept any form that was over 0.04 eV lower with no O–O or metal–metal bond. A wider search can still find lower ones. A sputtered or ALD film isn't made so, and its structure may differ.", "known_errors": "At 34 sites r²SCAN's search was repeated with twice the effort and another seed. Of their 50 lowest barriers, 37 stayed within 0.05 eV. The rest moved by a median of 24%, and three several-fold, mostly as the defect began in another form. At the full cutoff and with opposite finite differences, 12 hops' r²SCAN prefactors moved by 0.08 of a decade (root mean square; 20%), but the harmonic approximation itself wasn't tested. Converged again in cells eight times as large, in r²SCAN at the lower cutoff, 61 barriers moved by 0.10 eV (root mean square; 12% of their mean), and most where the defect rearranges the film widely. Nine more had saddles whose filled level lay over r²SCAN's conduction edge or within 0.3 eV of it, and at least four of those ionised. Even with their electrons kept at the defect, the nine fell by 25% on average (17% in HSE06 at those structures), and two by over 75%. At the same structures, 31 r²SCAN barriers differed in VASP by 0.05 eV (root mean square; 6%). Against the RPA at the same structures, 36 barriers of defects with H were on average 12% lower in r²SCAN, and 7 to 8% in HSE06 and DD-PBE0, while HISS's scattered by 12%. For 24 of bare vacancies, the root mean square difference was 5% in HSE06 and DD-PBE0, 10% in r²SCAN and 14% in HISS. ", "lab_check": "We found no measurement of single hops in a film, or of H⁻'s, so only H⁺'s long-range diffusion was tested. For H⁺ in crystalline In₂O₃, HSE06's diffusivity at 450 °C was 6 times the measured one, within our bar of 30 times, but its activation energy was 44% (0.21 eV) too high, which misses our bar of 25%. In amorphous InGaZnO₄, HSE06's diffusivity (a geometric mean of eight cells) was off from four measured ones by a factor of 12 (from the logarithms' root mean square), within the bar of 30, being about 12 times too low at 100 °C and 19 times too high at 400. Its activation energy was 54% (0.44 eV) over the slope through those four, which misses the bar of 25%, and the other methods' were 46 to 68% over. The search was widened after the first comparison, in which HSE06 had a factor of 14 and 61%. The four are from one study, by way of a later paper's figure, of films rich in H whose ratio we took to be 1:1:1, and don't lie on one line: deuterium's slope up to 200 °C is 0.89 eV, and H's from 300 °C is 1.29. In crystalline ZnO, where we set no bar as measured slopes disagree, HSE06's diffusivity at 300 °C was about 85 times two measured ones, which traps may lower. Models of films' anneals and transistors' drift that were built on like calculations have missed their tests against measurements.", "cell": {"atoms": "In54 Ga18 O108", "side_Å": 13.26, "film's_density_g/cm³": 6.51}, "site": "cell 7, site 149, an O that was chosen at random, apart from its cell's others", "charges": [{"charge": "+1", "start": {"hydrogen_is": "a hydroxyl", "hydrogen": [{"nearest_O_Å": 0.988, "next_O_Å": 1.94, "between_those_O_Å": 2.92, "nearest_O's_metals": "Ga at 1.97 Å (5 O), In at 2.13 Å (4 O), In at 2.60 Å (6 O)", "Bader_charge_e": 0.62}]}, "search": "16 relaxations at neighbouring places, 30 NEBs and 37 saddles", "hops": [{"hop": "the proton moves to another O", "saddles_on_the_way": 1, "H_moves_Å": [1.14], "film's_change": {"furthest_move": "In by 0.21 Å"}, "saddle": {"its_unstable_mode_moves_most": "H", "hydrogen": [{"nearest_O_Å": 1.231, "next_O_Å": 1.27, "between_those_O_Å": 2.49, "nearest_O's_metals": "In at 2.18 Å (6 O), In at 2.22 Å (6 O), In at 2.27 Å (5 O)", "Bader_charge_e": 0.62}], "atoms_within_3.5_Å_of_the_moving_H_xyz": "H 0.00 0.00 0.00; O 0.44 1.09 -0.36; O -0.61 -1.10 0.20; In -1.47 2.24 0.02; In 1.22 0.70 -2.35; In -0.33 -2.27 -1.50; Ga -0.09 -2.17 1.71; O -2.60 0.66 -0.74; O 1.76 -1.58 1.47; O -0.19 -0.79 -2.90; In 1.69 2.78 0.36; In -3.13 -0.77 0.75; O -0.19 2.94 1.58; O 3.01 -0.17 -1.64; O -2.54 0.53 2.27", "imaginary_wavenumber_cm⁻¹": 1126}, "end": {"hydrogen_is": "a hydroxyl", "hydrogen": [{"nearest_O_Å": 0.978, "next_O_Å": 2.21, "between_those_O_Å": 3.0, "nearest_O's_metals": "In at 2.19 Å (6 O), In at 2.20 Å (6 O), In at 2.36 Å (5 O)", "Bader_charge_e": 0.61}]}, "end_over_the_start_eV": {"r²SCAN": 0.02, "HSE06": 0.01, "DD-PBE0": 0.01, "HISS": -0.01, "HSE06, relaxed": 0.01}, "barrier_eV": {"r²SCAN": 0.31, "HSE06": 0.36, "DD-PBE0": 0.37, "HISS": 0.46, "HSE06, relaxed": 0.37}, "barrier's_range_across_methods": {"eV": 0.16, "percent_of_their_mean": 42}, "zero-point_change_eV": -0.15, "rates": {"100 °C": {"prefactor_THz": 890.0, "log10_of_the_rate_per_second": {"r²SCAN": 10.8, "HSE06": 10.0, "DD-PBE0": 9.9, "HISS": 8.7, "HSE06, relaxed": 9.9}, "range_in_decades": 2.1, "H's_rate_over_D's": 5.6}, "250 °C": {"prefactor_THz": 190.0, "log10_of_the_rate_per_second": {"r²SCAN": 11.3, "HSE06": 10.8, "DD-PBE0": 10.7, "HISS": 9.8, "HSE06, relaxed": 10.7}, "range_in_decades": 1.5, "H's_rate_over_D's": 3.3}, "400 °C": {"prefactor_THz": 90.0, "log10_of_the_rate_per_second": {"r²SCAN": 11.6, "HSE06": 11.2, "DD-PBE0": 11.2, "HISS": 10.5, "HSE06, relaxed": 11.2}, "range_in_decades": 1.2, "H's_rate_over_D's": 2.5}}}, {"hop": "the proton moves to another O", "saddles_on_the_way": 2, "at_the_highest": "a rearrangement on the way", "H_moves_Å": [1.8], "film's_change": {"furthest_move": "Ga by 1.01 Å", "move_over_0.5_Å": "1 Ga, 2 In and 1 O", "bonds_broken": "2 In–O and 1 Ga–O", "bonds_made": "1 In–O and 1 Ga–O"}, "saddle": {"its_unstable_mode_moves_most": "H", "hydrogen": [{"nearest_O_Å": 0.983, "next_O_Å": 2.22, "between_those_O_Å": 3.07, "nearest_O's_metals": "Ga at 1.91 Å (4 O), In at 2.16 Å (4 O)", "Bader_charge_e": 0.64}], "atoms_within_3.5_Å_of_the_moving_H_xyz": "H 0.00 0.00 0.00; O -0.65 -0.73 -0.10; O 0.60 1.98 -0.82; O 2.01 -0.65 0.86; Ga -0.57 -1.95 1.36; In -0.28 -1.65 -2.02; O -2.47 1.27 -1.09; In -1.34 2.90 -0.37; In -3.24 -0.06 0.38; O -0.12 -0.09 -3.28; In 1.29 1.42 -2.73; O -2.24 -1.50 1.98; O 0.51 -3.25 0.57; O -2.54 1.18 1.90", "imaginary_wavenumber_cm⁻¹": 63}, "end": {"hydrogen_is": "a hydroxyl", "hydrogen": [{"nearest_O_Å": 0.972, "next_O_Å": 2.47, "between_those_O_Å": 3.16, "nearest_O's_metals": "In at 2.26 Å (5 O), In at 2.30 Å (5 O), In at 2.35 Å (6 O)", "Bader_charge_e": 0.61}]}, "end_over_the_start_eV": {"r²SCAN": -0.21, "HSE06": -0.28, "DD-PBE0": -0.28, "HISS": -0.36, "HSE06, relaxed": -0.28}, "barrier_eV": {"r²SCAN": 0.51, "HSE06": 0.43, "DD-PBE0": 0.44, "HISS": 0.39, "HSE06, relaxed": 0.43}, "barrier's_range_across_methods": {"eV": 0.12, "percent_of_their_mean": 27}, "zero-point_change_eV": 0.03, "rates": {"100 °C": {"prefactor_THz": 0.46, "log10_of_the_rate_per_second": {"r²SCAN": 4.8, "HSE06": 5.8, "DD-PBE0": 5.8, "HISS": 6.4, "HSE06, relaxed": 5.8}, "range_in_decades": 1.6, "H's_rate_over_D's": 1.1}, "250 °C": {"prefactor_THz": 0.53, "log10_of_the_rate_per_second": {"r²SCAN": 6.8, "HSE06": 7.5, "DD-PBE0": 7.5, "HISS": 8.0, "HSE06, relaxed": 7.5}, "range_in_decades": 1.1, "H's_rate_over_D's": 1.0}, "400 °C": {"prefactor_THz": 0.56, "log10_of_the_rate_per_second": {"r²SCAN": 8.0, "HSE06": 8.5, "DD-PBE0": 8.5, "HISS": 8.8, "HSE06, relaxed": 8.5}, "range_in_decades": 0.9, "H's_rate_over_D's": 1.0}}}, {"hop": "the proton moves to another O", "saddles_on_the_way": 6, "at_the_highest": "a rearrangement on the way", "H_moves_Å": [4.27], "film's_change": {"furthest_move": "In by 1.00 Å", "move_over_0.5_Å": "1 In, 4 O and 1 Ga", "bonds_broken": "4 In–O and 1 Ga–O", "bonds_made": "4 In–O"}, "saddle": {"its_unstable_mode_moves_most": "O", "hydrogen": [{"nearest_O_Å": 1.001, "next_O_Å": 1.56, "between_those_O_Å": 2.53, "nearest_O's_metals": "Ga at 1.89 Å (4 O), Ga at 2.31 Å (4 O)", "Bader_charge_e": 0.6}], "moving_O's_metals": "Ga at 1.89 Å (4 O), Ga at 2.31 Å (4 O)", "atoms_within_3.5_Å_of_the_moving_O_xyz": "O 0.00 0.00 0.00; H -0.93 0.26 -0.27; Ga -0.20 0.18 1.87; Ga 0.14 0.93 -2.11; O -2.10 0.95 -1.03; O 0.52 -0.84 -2.55; In -0.45 -2.49 -1.35; O -1.82 1.12 2.04; O -0.52 -1.41 2.71; O 1.21 0.97 2.78; O 1.40 -2.88 -0.38; O -0.05 3.22 0.38; O 3.28 -0.21 -0.27; In 2.44 -1.51 -1.62; Ga -3.13 -0.56 -0.95; In -2.12 2.58 0.46", "imaginary_wavenumber_cm⁻¹": 80}, "end": {"hydrogen_is": "a hydroxyl", "hydrogen": [{"nearest_O_Å": 0.991, "next_O_Å": 1.59, "between_those_O_Å": 2.58, "nearest_O's_metals": "Ga at 1.85 Å (4 O), In at 2.44 Å (6 O)", "Bader_charge_e": 0.6}]}, "end_over_the_start_eV": {"r²SCAN": 0.69, "HSE06": 0.69, "DD-PBE0": 0.69, "HISS": 0.73, "HSE06, relaxed": 0.67}, "barrier_eV": {"r²SCAN": 1.01, "HSE06": 0.97, "DD-PBE0": 0.97, "HISS": 0.99, "HSE06, relaxed": 0.96}, "barrier's_range_across_methods": {"eV": 0.06, "percent_of_their_mean": 6}, "zero-point_change_eV": 0.01, "other_saddles_that_slow_it": [{"over_r²SCAN's_highest_eV": {"r²SCAN": -0.08, "HSE06": -0.08, "DD-PBE0": -0.08, "HISS": -0.13}, "imaginary_wavenumber_cm⁻¹": 325, "zero-point_change_eV": 0.02, "prefactor_THz": {"100 °C": 1.4, "250 °C": 1.7, "400 °C": 1.8}}], "rates": {"100 °C": {"prefactor_THz": 5.1, "log10_of_the_rate_per_second": {"r²SCAN": -1.1, "HSE06": -0.5, "DD-PBE0": -0.5, "HISS": -0.7, "HSE06, relaxed": -0.3}, "range_in_decades": 0.8, "H's_rate_over_D's": 1.2}, "250 °C": {"prefactor_THz": 5.4, "log10_of_the_rate_per_second": {"r²SCAN": 2.8, "HSE06": 3.2, "DD-PBE0": 3.2, "HISS": 3.1, "HSE06, relaxed": 3.3}, "range_in_decades": 0.6, "H's_rate_over_D's": 1.2}, "400 °C": {"prefactor_THz": 5.4, "log10_of_the_rate_per_second": {"r²SCAN": 4.9, "HSE06": 5.2, "DD-PBE0": 5.2, "HISS": 5.2, "HSE06, relaxed": 5.3}, "range_in_decades": 0.4, "H's_rate_over_D's": 1.2}}, "notes": ["Its rates, and H's over D's (in r²SCAN), count the other saddle given too, while the barrier and the prefactor beside them are those of r²SCAN's highest alone. A height over it is from single points at both saddles, as the search left them, with spin tested only at a narrow gap. Relaxed HSE06 takes HSE06's."]}]}, {"charge": "−1", "start": {"hydrogen_is": "H on metal", "hydrogen": [{"nearest_O_Å": 2.301, "its_metals": "Ga at 1.55 Å (3 O), In at 2.28 Å (5 O)", "Bader_charge_e": -0.36}]}, "search": "42 relaxations at neighbouring places, 12 NEBs and 20 saddles", "ionising": "It can give electrons to the conduction band, as it becomes a hydroxyl. In r²SCAN the lowest such way found has its top 0.61 eV over the start. That is only an upper bound, and has no rate, since the band lies well over its true edge at this k-point. That way is lower than any hop that was found at this charge, so in r²SCAN it would probably ionise first.", "hops": [{"hop": "H moves among the metals", "saddles_on_the_way": 2, "at_the_highest": "a rearrangement on the way", "H_moves_Å": [1.97], "film's_change": {"furthest_move": "In by 0.95 Å", "move_over_0.5_Å": "2 In and 3 O", "bonds_broken": "2 In–O", "bonds_made": "1 In–O and 2 Ga–O"}, "saddle": {"its_unstable_mode_moves_most": "Ga", "hydrogen": [{"nearest_O_Å": 2.358, "its_metals": "In at 2.10 Å (5 O), Ga at 2.14 Å (5 O), In at 2.43 Å (4 O)", "Bader_charge_e": -0.46}], "atoms_within_3.5_Å_of_the_moving_H_xyz": "H 0.00 0.00 0.00; In 0.09 1.80 1.07; Ga -0.56 -2.02 -0.42; O -0.69 0.24 2.24; O 1.32 -1.75 -0.98; In 2.41 -0.20 -0.15; O 2.05 1.84 -0.06; O -1.43 -1.46 -1.96; O 0.20 1.33 -2.71; O -0.60 2.92 -0.64; O -3.02 0.42 0.09; O -0.04 -2.96 1.25; O 2.61 -0.16 1.89; In -2.59 -0.61 1.87; O -2.47 -2.19 0.29", "imaginary_wavenumber_cm⁻¹": 358}, "end": {"hydrogen_is": "H on metal", "hydrogen": [{"nearest_O_Å": 2.401, "its_metals": "In at 1.90 Å (5 O), In at 1.98 Å (4 O)", "Bader_charge_e": -0.41}]}, "end_over_the_start_eV": {"r²SCAN": 0.29, "HSE06": 0.34, "DD-PBE0": 0.34, "HISS": 0.42, "HSE06, relaxed": 0.35}, "barrier_eV": {"r²SCAN": 0.62, "HSE06": 0.71, "DD-PBE0": 0.72, "HISS": 0.86, "HSE06, relaxed": 0.72}, "barrier's_range_across_methods": {"eV": 0.25, "percent_of_their_mean": 34}, "zero-point_change_eV": -0.14, "rates": {"100 °C": {"prefactor_THz": 570.0, "log10_of_the_rate_per_second": {"r²SCAN": 6.4, "HSE06": 5.2, "DD-PBE0": 5.1, "HISS": 3.1, "HSE06, relaxed": 5.0}, "range_in_decades": 3.4, "H's_rate_over_D's": 2.3}, "250 °C": {"prefactor_THz": 250.0, "log10_of_the_rate_per_second": {"r²SCAN": 8.5, "HSE06": 7.6, "DD-PBE0": 7.5, "HISS": 6.1, "HSE06, relaxed": 7.5}, "range_in_decades": 2.4, "H's_rate_over_D's": 1.7}, "400 °C": {"prefactor_THz": 170.0, "log10_of_the_rate_per_second": {"r²SCAN": 9.6, "HSE06": 8.9, "DD-PBE0": 8.9, "HISS": 7.7, "HSE06, relaxed": 8.8}, "range_in_decades": 1.9, "H's_rate_over_D's": 1.5}}}]}], "note_on_the_runs": "A run of rough relaxations has up to four, with the time of all and the steps of the longest.", "run_times": ["rough r²SCAN relaxations of a search, in our DFT code, 10 runs (181 atoms): 86 to 687 s each on 8 vCPUs (AMD EPYC, Intel Xeon).", "rough r²SCAN bands, with their saddles and descents, in our DFT code, 42 runs (181 atoms): 245 to 2,163 s each on 8 vCPUs (AMD EPYC, Intel Xeon).", "r²SCAN saddle search and single point, in our DFT code, 5 runs (181 atoms): 329 to 1,173 s each on 8 vCPUs (AMD EPYC, Intel Xeon).", "single points in HSE06, DD-PBE0, HISS, with the search for lower states, in our DFT code, 8 runs (181 atoms): 42 to 62 s each on one H100.", "HSE06 saddle search and single point, in our DFT code, 4 runs (181 atoms): 33 to 38 s each on one H100.", "r²SCAN relaxation and single point, in our DFT code, 4 runs (181 atoms): 225 to 276 s each on 8 vCPUs (AMD EPYC).", "HSE06 relaxation and single point, in our DFT code, 4 runs (181 atoms): 24 to 44 s each on one H100.", "the whole cell's rough r²SCAN force constants, by finite differences, in our DFT code, 9 runs (181 atoms): 205 to 259 s each on one H100.", "rough r²SCAN relaxations of a search, in our DFT code, 6 runs (181 atoms): 188 to 761 s each on 4 vCPUs (AMD EPYC).", "single points in r²SCAN, HSE06, DD-PBE0, HISS, with the search for lower states, in our DFT code, 5 runs (181 atoms): 41 to 66 s each on one H100."]}